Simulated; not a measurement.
{"formula": "CuNb3O8", "space_group": "P2_1/c", "property": "lattice thermal conductivity", "of": {"temperature_K": 300}, "method": {"name": "the phonons' Boltzmann equation with three-phonon, four-phonon and isotope scattering, and wave-like tunnelling between branches, on forces from r²SCAN", "program": "The DFT code, phono3py 4.13 and FourPhonon 1.3, with our own scripts for the force constants", "known_error": "In our test of r²SCAN near 300 K on 7 crystals with such strongly damped phonons, it was typically a factor of 1.4 from the measured value, and mostly too low."}, "notes": ["The crystal is taken as perfectly ordered, and any mixing of its elements on one kind of site, as in a solid solution, would usually lower the conductivity, and greatly if their masses differ widely.", "The conductivity is a mean over directions, for the perfect lattice as it is at 0 K, whether or not that survives to this temperature.", "The force constants were fitted to the forces in 70 randomly displaced supercells, with Born charges found by perturbation theory with r²SCAN.", "The strongest bonds set the cubic forces' share, which says little of a loosely held atom.", "The carriers' medians are weighted by the heat that each mode carries, and that of the free path needn't be the product of the other two. These medians follow whichever modes still carry the heat, so more scattering can raise them.", "Branches are counted from the lowest at each wavevector.", "The phonons' mesh has 105 wavevectors, and a listed mode's share of the heat is that of all its equivalent wavevectors together. The modes nearest Γ also stand for the longer waves that the mesh misses, so their shares, and those of the lowest frequencies, depend on the mesh.", "Tunnelling between branches is in the conductivity, and is left out of the shares of the heat and of the medians.", "An element's sites are numbered in the order in which the structure lists them.", "Wavevectors q are in the reciprocal axes of the conventional cell.", "The remaining notes are on the crystal's structure and ground state.", "r²SCAN binds monovalent Cu in oxides too weakly against divalent Cu and the metal, by about 0.1 eV for each Cu atom in our test against measurement. So it makes Cu₂O unstable against CuO and Cu, though the real one is stable.", "r²SCAN puts Cu's and Ag's filled d levels too high, so such a compound's gap is typically 0.8 to 1.5 eV too narrow, and can close."], "caution": "Some of these results are doubtful; see the notes after them.", "structure": {"cell": {"a": 7.523, "b": 5.047, "c": 15.314, "beta": 107.35}, "sites": [["Cu", "4e", 0.2409, 0.244, 0.0801], ["Nb", "4e", 0.0164, 0.7448, 0.1645], ["Nb", "4e", 0.2478, 0.7494, 0.4242], ["Nb", "4e", 0.4911, 0.2378, 0.3324], ["O", "4e", 0.0032, 0.0692, 0.0987], ["O", "4e", 0.0849, 0.581, 0.7844], ["O", "4e", 0.1475, 0.0734, 0.4527], ["O", "4e", 0.2349, 0.6025, 0.1549], ["O", "4e", 0.2782, 0.0781, 0.8452], ["O", "4e", 0.3507, 0.6028, 0.5387], ["O", "4e", 0.416, 0.0724, 0.2182], ["O", "4e", 0.4585, 0.5737, 0.8995]], "relaxed_in": "r²SCAN", "starting_structure": "a calculated one from the Materials Project"}, "values": {"conductivity_W_per_m_K": 2.0, "conductivity_by_axis_W_per_m_K": {"a": 1.9, "b": 2.5, "c": 1.7}, "principal_conductivities_W_per_m_K": [1.5, 1.9, 2.5], "isotopically_pure_conductivity_W_per_m_K": 2.0, "conductivity_in_100_nm_grains_W_per_m_K": 1.7, "conductivity_by_axis_within_one_100_nm_grain_W_per_m_K": {"a": 1.6, "b": 2.2, "c": 1.4}, "frequency_below_which_heat_is_carried_in_100_nm_grains_cm-1": {"50%": 59, "90%": 247}, "percent_of_heat_by_the_lowest_three_branches_in_100_nm_grains": 53, "lattice_thermal_diffusivity_mm2_per_s": 0.72, "isochoric_heat_capacity_MJ_per_m3_K": 2.76, "heat_carriers": {"median_free_path_nm": 15, "median_speed_km_per_s": 2.7, "median_lifetime_ps": 5.4, "percent_of_heat_capacity_that_carries_half_the_heat": 0.46}, "frequency_below_which_heat_is_carried_cm-1": {"50%": 53, "90%": 200}, "percent_of_heat_by_frequency_cm-1": {"0 to 50": 48, "50 to 100": 32, "100 to 150": 6, "150 to 200": 4, "200 to 250": 2, "250 to 300": 2, "300 to 350": 2, "over 350": 4}, "percent_of_heat_by_branch": {"1": 27, "2": 25, "3": 8, "4": 11, "5": 2, "6": 2, "7 to 144": 26}, "modes_that_carry_the_most_heat": [{"branch": 1, "at": "q = (0, 0, 1/3)", "equivalent_wavevectors": 2, "frequency_cm-1": 22, "speed_km_per_s": 2.8, "lifetime_ps": 42, "percent_of_heat": 6.1}, {"branch": 1, "at": "q = (0, 1/7, 0)", "equivalent_wavevectors": 2, "frequency_cm-1": 31, "speed_km_per_s": 3.1, "lifetime_ps": 22, "percent_of_heat": 4.9}, {"branch": 4, "at": "q = (0, 1/7, 0)", "equivalent_wavevectors": 2, "frequency_cm-1": 61, "speed_km_per_s": 5.9, "lifetime_ps": 5.4, "percent_of_heat": 4.4}, {"branch": 2, "at": "q = (1/5, 0, 0)", "equivalent_wavevectors": 2, "frequency_cm-1": 32, "speed_km_per_s": 3.3, "lifetime_ps": 17, "percent_of_heat": 3.9}, {"branch": 2, "at": "q = (0, 1/7, 1/3)", "equivalent_wavevectors": 4, "frequency_cm-1": 38, "speed_km_per_s": 3.0, "lifetime_ps": 12, "percent_of_heat": 3.8}, {"branch": 2, "at": "q = (1/5, 1/7, −1/3)", "equivalent_wavevectors": 4, "frequency_cm-1": 41, "speed_km_per_s": 3.0, "lifetime_ps": 8.6, "percent_of_heat": 2.7}, {"branch": 8, "at": "q = (1/5, 1/7, 0)", "equivalent_wavevectors": 4, "frequency_cm-1": 80, "speed_km_per_s": 4.6, "lifetime_ps": 3.2, "percent_of_heat": 2.5}, {"branch": 2, "at": "q = (1/5, 1/7, 0)", "equivalent_wavevectors": 4, "frequency_cm-1": 41, "speed_km_per_s": 2.9, "lifetime_ps": 7.8, "percent_of_heat": 2.4}], "heat_capacity_weighted_anharmonic_linewidth_percent_of_frequency": 4.0, "cubic_forces_at_classical_thermal_displacements_percent_of_harmonic": 16, "four_phonon_percent_of_heat_carrying_phonons_scattering": 13, "tunnelling_percent_of_conductivity": 37}, "ground_state": {"method": "r²SCAN", "program": "dft", "energy_above_hull_meV_per_atom": 18, "magnetic_order": "none"}, "notes_on_the_results": {"notes": ["The direction of the lowest principal value lies 23° from the normal to a and b.", "The conductivity would be 10% higher without four-phonon scattering, and unchanged in the relaxation-time approximation.", "Our own correction for the longest sound waves, which phono3py's mesh samples poorly, gives 13% of the conductivity.", "The grains' walls are taken to scatter every phonon. The conductivity in grains includes 0.73 W/(m K) of tunnelling, which was calculated again with the walls' scattering added to the modes' widths. The values by axis within one grain include tunnelling.", "Tunnelling isn't calculated again for the mean values without four-phonon scattering and with one isotope of each element, but is held at 0.73 W/(m K).", "By the fitted force constants, the lowest optical mode at Γ is 56 cm⁻¹, moving the atoms mostly along a, with 56% of its kinetic energy on Nb (20% on Nb3 and 19% on Nb2), 27% on Cu and 17% on O; and the lowest mode of the waves that double the cell, at q = (0, 0, 1/2), is 32 cm⁻¹, moving the atoms mostly along a, with 59% of its kinetic energy on Nb (20% on Nb2 and 20% on Nb3), 25% on O and 16% on Cu. Under 40 cm⁻¹ the fit can be off by tens of cm⁻¹, and can hide a weak instability. A mode can be low because its atoms are heavy, so these shares needn't show which atom is held most loosely.", "At 300 K its phonons are strongly damped. Heat then also shifts their frequencies, which is left out, and can change the value by a third or more.", "A separate calculation of its harmonic spectrum, by frozen waves, found no imaginary mode at its own wavevectors."]}, "run_times": {"this_property": ["Drawing of randomly displaced supercells: 7 s on 4 vCPUs (AMD EPYC).", "r²SCAN single point, 74 runs: from 24 s (144 atoms, 4 k-points) to 4.1 min (240 atoms, 12 k-points) on 16 vCPUs (AMD EPYC), summing to 79 min.", "r²SCAN DFPT permittivity and Born charges with their ground state (48 atoms, 48 k-points, further k-points of its own for the field's response): 6.0 min on 16 vCPUs (Intel Xeon).", "phono3py and FourPhonon, phonon Boltzmann transport with three-phonon scattering and randomly sampled four-phonon processes, after a fit of force constants to given forces (48 atoms, 105 three-phonon q-points): 24 min on 16 vCPUs (AMD EPYC).", "Together these used 29 vCPU-hours."]}}